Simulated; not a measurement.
{"material": "amorphous SiO₂/largely crystalline HfO₂ with an oxide layer of 75% Tc and 25% Ba", "family": "dipole layers between amorphous silica and largely crystalline hafnia", "design": {"dopant": "Tc", "codopant": "Ba", "share": 25}, "added_cations_1e14_per_cm2": {"Ba": 1.81, "Tc": 5.44}, "method": "Learned potentials made this structure. NEP89 quenched the two films, and PET-MAD relaxed them, and then, with every mass set to 25 u, melted the middle of the stack at 5000 K, held it at 3200 K for 4.5 ps, cooled it to 1400 K in 9 ps and then to 100 K, and relaxed it. r²SCAN at 500 eV (PAW, Γ point, dipole correction) then relaxed it for up to 12 steps, towards 0.12 eV/Å. Atoms tagged 0 stayed where the potentials put them, and those tagged 2 moved as one body. The undoped stacks' and crystalline oxides' values were calculated beforehand in the DFT code, with the same PAW files. A threshold shift is the vacuum step of a blank, which is the same stack with a layer of HfO₂, less this stack's. In trials with Tc alone, no chain of bonds joined the silica to the hafnia in 8 of 11 cells. The shift of such a cell is that of two separate faces with the oxide between them, and not of a bonded gate stack.", "check_against_measurements": "This method missed its check: for six elements, differences between mean shifts were 0.32 V off, where 0.25 was allowed and predicting no change gives 0.44. That supports a large change's direction, and not its size. The other quantities are unchecked. No measured shift was compared for Ba. No measured shift was compared for Tc.", "limits": "There is no silicon channel, gate metal or fixed charge, and the layer was put at the interface by hand. The potentials have no explicit long-range electrostatics. PET-MAD's energies favour large dipoles more than r²SCAN's do, so it probably exaggerates differences between layers. The slab's free faces can set its gap. The melt's height is fixed by an assumed volume for each oxide, which the added thickness mostly repeats.", "note": "This is one small glass. Its step scatters from glass to glass by 0.6 to 1.2 V, depending on the layer, so only the mean of many is a prediction. A state's shares are as the DFT code divides it among the atoms, and another division would give other shares.", "zero_of_the_shifts": "The blank only adds HfO₂ to HfO₂, which should shift nothing, yet its vacuum step lies 0.26 ± 0.05 V from that of the stack with no layer, for an unknown cause. So the zero of these shifts is unsure by about that much, and those from the blank were mostly more negative than the measured ones.", "r2SCAN": {"vacuum_step_hafnia_less_silica_eV": -1.041, "slab_gap_eV": 0.73, "highest_filled_state_shares": {"O": 0.94, "Si": 0.0, "Hf": 0.03, "Tc": 0.0, "Ba": 0.02}, "lowest_empty_state_shares": {"O": 0.49, "Si": 0.0, "Hf": 0.0, "Tc": 0.5, "Ba": 0.0}, "threshold_shift_V": -0.249, "largest_force_left_eV_per_angstrom": 0.087, "dopants": {"Ba": {"effective_coordination_number": 5.92, "oxygen_bond_angstrom": 2.698, "share_of_its_oxygens_on_Si": 0.0, "share_of_its_oxygens_on_Hf": 0.46}, "Tc": {"effective_coordination_number": 3.92, "oxygen_bond_angstrom": 1.722, "share_of_its_oxygens_on_Si": 0.0, "share_of_its_oxygens_on_Hf": 0.26}}, "Si_O_Si_bridges": 48, "oxygens_on_one_Si": 0, "O_O_bonds": 0}, "structure_from_the_learned_potentials": {"cell_angstrom": [10.5, 10.5, 32.0], "elements": "O Si O Si O O O Si Si Si Si O O O O O O O Si O O O O O O O O Si Si O O O Si Si Si Si O O O O O Si O Si Si O O Si O O O Si Si Si O O Si O O O O O O O O O O Si Si O O Si O O O Hf Hf O O O O Hf Hf O O Hf O O O Hf Hf O Hf O O O O O O Hf Hf Hf O Hf Hf O O O O O O O O O Hf Hf Hf O O O O Hf Hf O O O Hf O O Hf O Hf Hf O Hf O O O O Hf O O O O O Tc Tc Tc O O Tc O O O O O Tc Ba O O O O O O O O O O O O O Tc Ba O O", "tags": "0001110010001000011100110010001011000011000011100001111111001111101111101221112211222212211111211122221112111111111222212222221111212121221222221111111111111111111111111111111", "positions_angstrom": [[5.39, 8.342, 5.908], [2.246, 3.444, 5.992], [2.34, 6.485, 7.976], [2.383, 8.991, 11.612], [9.042, 5.309, 10.715], [7.172, 0.508, 19.254], [1.194, 2.421, 5.274], [0.856, 8.887, 6.49], [7.706, 4.607, 10.136], [4.861, 2.137, 6.606], [2.404, 6.354, 6.347], [0.125, 1.775, 7.599], [9.771, 9.398, 10.349], [1.341, 10.381, 6.053], [5.27, 7.155, 8.223], [6.27, 3.005, 6.618], [5.158, 4.375, 8.466], [3.097, 3.843, 9.85], [1.737, 1.371, 11.255], [3.833, 5.034, 11.987], [3.773, 2.955, 5.699], [7.704, 4.504, 8.502], [8.779, 10.005, 12.703], [2.347, 5.868, 16.936], [3.962, 6.274, 5.978], [1.108, 8.76, 8.088], [2.365, 8.085, 10.258], [6.443, 4.4, 7.471], [5.823, 9.786, 6.521], [7.312, 9.922, 5.932], [7.414, 10.43, 10.503], [1.628, 7.661, 5.752], [5.449, 5.278, 12.046], [6.407, 2.69, 11.685], [0.986, 2.712, 8.579], [5.941, 8.342, 9.079], [6.418, 5.698, 6.479], [5.719, 9.681, 8.15], [2.7, 0.07, 11.34], [0.896, 8.952, 12.32], [4.353, 1.982, 8.157], [0.433, 1.247, 6.096], [5.031, 0.62, 6.048], [8.786, 10.09, 6.485], [10.166, 9.928, 11.847], [5.227, 8.37, 10.508], [3.612, 8.472, 12.535], [1.553, 7.498, 8.989], [9.752, 8.802, 6.222], [9.444, 0.815, 5.633], [1.853, 4.984, 5.656], [2.629, 4.149, 11.374], [0.071, 5.197, 10.207], [5.168, 8.229, 12.123], [0.28, 0.935, 11.825], [2.337, 2.675, 12.039], [7.289, 10.392, 12.133], [5.193, 2.545, 10.593], [0.121, 3.906, 9.226], [8.699, 10.322, 8.101], [7.569, 8.201, 9.233], [6.355, 5.376, 10.669], [0.579, 0.534, 16.876], [0.306, 6.622, 9.5], [1.568, 1.715, 9.694], [2.088, 3.343, 7.59], [1.231, 4.982, 11.338], [8.401, 9.587, 9.503], [4.447, 3.161, 9.273], [7.692, 3.116, 10.792], [6.736, 1.362, 12.538], [5.295, 6.881, 6.621], [8.472, 9.257, 21.082], [7.709, 0.516, 26.722], [7.381, 9.266, 24.908], [4.686, 5.786, 22.561], [7.261, 0.477, 21.247], [0.776, 7.549, 23.05], [10.15, 0.521, 26.671], [4.852, 9.272, 24.712], [0.757, 9.295, 21.124], [2.076, 4.035, 21.359], [1.018, 4.016, 25.197], [2.458, 4.014, 26.724], [4.899, 7.52, 26.67], [8.855, 5.766, 26.297], [8.727, 7.496, 22.907], [7.709, 4.016, 26.726], [2.132, 2.266, 24.91], [9.84, 2.32, 22.52], [7.293, 7.614, 21.447], [3.257, 9.326, 20.976], [7.085, 3.835, 21.237], [5.973, 0.442, 23.05], [2.459, 0.515, 26.723], [8.716, 4.187, 22.47], [8.894, 6.381, 20.712], [0.764, 0.572, 23.033], [7.381, 2.267, 24.91], [3.603, 5.765, 26.298], [3.604, 9.264, 26.297], [6.268, 4.017, 25.199], [3.357, 5.819, 20.989], [9.949, 5.828, 22.58], [9.854, 9.311, 22.583], [2.131, 9.266, 24.909], [3.493, 4.069, 22.825], [5.994, 7.542, 23.068], [5.959, 3.693, 19.23], [0.746, 4.006, 23.042], [0.672, 2.3, 21.015], [6.005, 3.972, 23.026], [8.437, 2.239, 20.944], [6.905, 2.38, 16.943], [4.548, 2.234, 22.64], [1.018, 0.516, 25.198], [8.855, 2.266, 26.299], [10.15, 4.021, 26.668], [10.104, 2.273, 24.713], [0.866, 5.779, 21.173], [7.71, 7.516, 26.723], [1.019, 7.516, 25.195], [8.854, 9.266, 26.298], [2.459, 7.514, 26.722], [10.103, 9.275, 24.712], [10.102, 5.775, 24.712], [4.597, 9.289, 22.599], [8.405, 4.425, 19.226], [8.765, 0.573, 22.775], [2.053, 7.577, 21.38], [2.131, 5.764, 24.909], [2.017, 0.528, 21.396], [6.268, 7.516, 25.198], [3.426, 0.491, 22.886], [6.268, 0.515, 25.197], [5.926, 2.169, 21.214], [7.381, 5.765, 24.911], [10.15, 7.521, 26.668], [3.491, 7.528, 22.826], [3.604, 2.265, 26.299], [4.854, 2.272, 24.715], [4.899, 4.02, 26.67], [4.9, 0.517, 26.67], [4.852, 5.774, 24.714], [9.947, 6.698, 18.207], [1.184, 3.291, 15.463], [6.846, 6.636, 15.751], [2.847, 5.91, 18.536], [2.326, 4.331, 19.163], [7.978, 6.941, 14.542], [2.191, 0.75, 17.396], [3.083, 9.93, 16.842], [6.151, 8.123, 16.269], [4.613, 3.871, 16.868], [10.489, 3.851, 16.545], [7.266, 7.399, 19.166], [5.498, 2.815, 17.816], [9.128, 1.878, 18.496], [5.943, 9.192, 21.071], [1.829, 4.518, 14.537], [0.453, 2.186, 14.435], [2.073, 7.34, 19.196], [4.432, 1.447, 18.09], [2.008, 0.704, 19.102], [3.171, 2.258, 21.098], [4.514, 6.227, 18.468], [7.634, 5.821, 17.136], [5.647, 5.63, 15.152], [5.61, 6.766, 12.661], [6.038, 3.908, 12.727], [6.216, 9.32, 12.699], [8.535, 6.162, 18.909], [5.39, 9.34, 18.535], [6.261, 5.757, 21.196], [2.459, 2.353, 16.478]]}, "structure_after_r2SCAN": {"cell_angstrom": [10.5, 10.5, 32.0], "elements": "O Si O Si O O O Si Si Si Si O O O O O O O Si O O O O O O O O Si Si O O O Si Si Si Si O O O O O Si O Si Si O O Si O O O Si Si Si O O Si O O O O O O O O O O Si Si O O Si O O O Hf Hf O O O O Hf Hf O O Hf O O O Hf Hf O Hf O O O O O O Hf Hf Hf O Hf Hf O O O O O O O O O Hf Hf Hf O O O O Hf Hf O O O Hf O O Hf O Hf Hf O Hf O O O O Hf O O O O O Tc Tc Tc O O Tc O O O O O Tc Ba O O O O O O O O O O O O O Tc Ba O O", "tags": "0001110010001000011100110010001011000011000011100001111111001111101111101221112211222212211111211122221112111111111222212222221111212121221222221111111111111111111111111111111", "positions_angstrom": [[5.39, 8.342, 5.908], [2.246, 3.444, 5.992], [2.34, 6.485, 7.976], [2.39, 8.988, 11.609], [9.047, 5.301, 10.72], [7.242, 0.105, 19.736], [1.194, 2.421, 5.274], [0.856, 8.887, 6.49], [7.711, 4.605, 10.136], [4.861, 2.137, 6.606], [2.404, 6.354, 6.347], [0.125, 1.775, 7.599], [9.773, 9.394, 10.346], [1.341, 10.381, 6.053], [5.27, 7.155, 8.223], [6.27, 3.005, 6.618], [5.158, 4.375, 8.466], [3.104, 3.841, 9.848], [1.742, 1.368, 11.247], [3.841, 5.02, 11.991], [3.773, 2.955, 5.699], [7.704, 4.504, 8.502], [8.786, 10.002, 12.7], [2.265, 5.552, 17.351], [3.962, 6.274, 5.978], [1.108, 8.76, 8.088], [2.37, 8.08, 10.258], [6.443, 4.4, 7.471], [5.823, 9.786, 6.521], [7.312, 9.922, 5.932], [7.417, 10.426, 10.505], [1.628, 7.661, 5.752], [5.457, 5.272, 12.053], [6.411, 2.686, 11.685], [0.986, 2.712, 8.579], [5.941, 8.342, 9.079], [6.418, 5.698, 6.479], [5.719, 9.681, 8.15], [2.704, 0.066, 11.332], [0.903, 8.951, 12.318], [4.353, 1.982, 8.157], [0.433, 1.247, 6.096], [5.031, 0.62, 6.048], [8.786, 10.09, 6.485], [10.172, 9.925, 11.841], [5.241, 8.344, 10.516], [3.621, 8.47, 12.532], [1.553, 7.498, 8.989], [9.752, 8.802, 6.222], [9.444, 0.815, 5.633], [1.853, 4.984, 5.656], [2.636, 4.141, 11.369], [0.076, 5.193, 10.211], [5.179, 8.213, 12.13], [0.284, 0.932, 11.815], [2.339, 2.669, 12.036], [7.295, 10.387, 12.133], [5.195, 2.545, 10.596], [0.121, 3.906, 9.226], [8.699, 10.322, 8.101], [7.57, 8.202, 9.228], [6.365, 5.378, 10.679], [0.648, 0.114, 17.454], [0.31, 6.62, 9.507], [1.577, 1.717, 9.69], [2.088, 3.343, 7.59], [1.238, 4.973, 11.339], [8.403, 9.586, 9.501], [4.452, 3.158, 9.272], [7.694, 3.114, 10.791], [6.744, 1.358, 12.536], [5.295, 6.881, 6.621], [8.689, 8.893, 21.544], [7.935, 0.171, 27.191], [7.607, 8.921, 25.378], [4.898, 5.434, 23.024], [7.468, 0.125, 21.719], [1.003, 7.189, 23.512], [10.376, 0.176, 27.14], [5.078, 8.927, 25.182], [0.989, 8.949, 21.604], [2.31, 3.678, 21.809], [1.244, 3.671, 25.667], [2.684, 3.67, 27.193], [5.125, 7.176, 27.14], [9.081, 5.421, 26.767], [8.962, 7.099, 23.309], [7.935, 3.671, 27.195], [2.358, 1.921, 25.379], [10.087, 1.941, 22.985], [7.495, 7.266, 21.917], [3.493, 8.972, 21.426], [7.351, 3.491, 21.773], [6.192, 0.116, 23.484], [2.685, 0.17, 27.193], [8.959, 3.824, 22.959], [9.093, 5.92, 21.059], [0.979, 0.227, 23.497], [7.607, 1.922, 25.38], [3.829, 5.42, 26.768], [3.83, 8.92, 26.767], [6.494, 3.672, 25.668], [3.572, 5.48, 21.459], [10.212, 5.456, 23.088], [10.081, 8.955, 23.047], [2.357, 8.921, 25.378], [3.72, 3.715, 23.274], [6.232, 7.189, 23.524], [5.495, 3.225, 19.485], [0.985, 3.658, 23.497], [0.93, 1.938, 21.494], [6.229, 3.647, 23.508], [8.68, 1.875, 21.388], [6.821, 2.086, 17.323], [4.786, 1.893, 23.096], [1.244, 0.171, 25.667], [9.081, 1.922, 26.768], [10.376, 3.676, 27.137], [10.33, 1.928, 25.183], [1.063, 5.427, 21.628], [7.936, 7.171, 27.192], [1.245, 7.171, 25.665], [9.08, 8.921, 26.767], [2.685, 7.17, 27.191], [10.329, 8.93, 25.181], [10.328, 5.43, 25.182], [4.809, 8.943, 23.081], [8.122, 3.974, 19.7], [8.984, 0.212, 23.233], [2.281, 7.217, 21.85], [2.357, 5.42, 25.378], [2.243, 0.186, 21.874], [6.494, 7.171, 25.667], [3.647, 0.148, 23.35], [6.494, 0.17, 25.666], [6.168, 1.884, 21.647], [7.608, 5.42, 25.381], [10.376, 7.176, 27.138], [3.717, 7.185, 23.299], [3.83, 1.92, 26.769], [5.08, 1.927, 25.184], [5.125, 3.675, 27.14], [5.126, 0.173, 27.139], [5.078, 5.43, 25.183], [9.81, 5.956, 18.44], [1.086, 2.644, 15.76], [6.849, 6.323, 16.259], [2.892, 5.581, 18.903], [2.46, 4.008, 19.592], [8.145, 6.51, 15.205], [2.303, 0.238, 17.844], [2.992, 9.297, 17.33], [6.352, 7.871, 16.826], [4.459, 3.498, 16.991], [10.438, 3.155, 16.911], [7.413, 7.098, 19.57], [5.294, 2.454, 18.001], [9.022, 1.504, 18.819], [6.16, 8.82, 21.558], [1.705, 3.94, 14.912], [0.347, 1.596, 14.683], [2.183, 6.996, 19.661], [4.303, 0.95, 18.154], [2.233, 0.266, 19.551], [3.423, 1.9, 21.539], [4.556, 5.898, 18.744], [7.358, 5.332, 17.654], [5.588, 5.559, 15.45], [5.614, 6.752, 12.695], [6.046, 3.903, 12.728], [6.223, 9.312, 12.702], [8.468, 5.696, 19.393], [5.398, 8.978, 19.094], [6.485, 5.401, 21.628], [2.443, 1.736, 16.64]]}, "run_times": ["melt and quench of 2 cells with the learned potential PET-MAD, 64 runs (175 atoms): 2,248 to 10,662 s each on 4 vCPUs (AMD EPYC, Intel Xeon).", "r²SCAN relaxation, 127 runs (175 atoms): 218 to 2,602 s each on 16 vCPUs (AMD EPYC, Intel Xeon).", "HSE06 single point, 2 runs (175 atoms): 895 to 1,028 s each on 16 vCPUs (AMD EPYC)."]}